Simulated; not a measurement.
{"formula": "GaV4S8", "space_group": "Pmn2_1", "property": "the elastic constants, and the bulk, shear and Young's moduli, in a hybrid", "method": {"name": "small strains in a hybrid, starting from the crystal as relaxed in r²SCAN0", "program": "dft", "run_in": "r²SCAN0", "as_run": ["The DFT code strained the relaxed crystal in r²SCAN0. Its stresses aren't corrected for its coarse k-mesh, since we make no such correction for a magnetic insulator."], "by_quantity": ["elastic constant C₁₁, elastic constant C₁₂, elastic constant C₁₃, elastic constant C₃₃, elastic constant C₄₄, elastic constant C₆₆: r²SCAN0; in the listed cell's axes, as a mean over any domains of the calculated Pmn2_1 structure"], "in_general": "The crystal is strained slightly along each independent direction, in the hybrid that relaxed it and its own magnetic order. Each cell's atoms are relaxed on a coarse k-mesh, and r²SCAN's change of stress on a fine one corrects for that, except in a magnetic or correlated insulator, or where a strain nearly closes r²SCAN's gap. The moduli are Hill's means at 0 K. The DFT code relaxes the crystal and each strained cell's atoms, and gives the stresses. Our own scripts combine them and fit the constants."}, "notes": ["The DFT code strained the relaxed crystal in r²SCAN0. Its stresses aren't corrected for its coarse k-mesh, since we make no such correction for a magnetic insulator."], "values": {"bulk_modulus_in_GPa": 65, "shear_modulus_in_GPa": 41, "Young's_modulus_in_GPa": 101}, "structure": {"cell": {"a": 7.103, "b": 7.031, "c": 9.754}, "sites": [["Ga", "2a", 0, 0.2466, 0], ["V", "2a", 0, 0.0222, 0.402], ["V", "2a", 0, 0.491, 0.3853], ["V", "4b", 0.2377, 0.252, 0.6086], ["S", "2a", 0, 0.4805, 0.6288], ["S", "2a", 0, 0.5169, 0.129], ["S", "2a", 0, 0.9831, 0.1359], ["S", "2a", 0, 0.9986, 0.623], ["S", "4b", 0.2331, 0.756, 0.3674], ["S", "4b", 0.237, 0.2485, 0.3729]], "relaxed_in": "r²SCAN0", "starting_structure": "a measured one from the Crystallography Open Database"}, "notes_on_the_results": {"notes": ["Elastic constants in GPa (atoms relaxed under strains of about 1%, x along a and y in the plane of a and b): C₁₁ = 124, C₁₂ = 24.3, C₁₃ = 48.5, C₂₂ = 117, C₂₃ = 48.4, C₃₃ = 103, C₄₄ = 50.9, C₅₅ = 50.5, C₆₆ = 34.4.", "A polycrystal, by Hill's mean: bulk modulus 65.1 GPa, shear modulus 40.6 GPa, Young's modulus 101 GPa, Poisson's ratio 0.24."]}, "run_times": {"this_calculation": ["r²SCAN0 relaxation in a fixed cell for the elastic constants, 7 runs (26 atoms, 3×3×3 k-mesh, spin-polarised): from 8.6 min (7 steps) to 32 min (8 steps) on 16 vCPUs, summing to 1.8 h."]}}